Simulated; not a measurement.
{"formula": "La2Pd3AuSi4", "space_group": "P-4m2", "property": "Mössbauer parameters", "of": {"nucleus": "197Au"}, "method": {"name": "r²SCAN", "program": "dft", "known_error": "Those of linear gold(I) were 11 to 38% too small, and those of square-planar gold(III) up to 1.9 mm/s off, most of all where the measured one is near zero."}, "notes": ["Spin–orbit coupling is left out, which can move the gradients at and beside Au. In our tests it moved some heavy elements' by next to nothing, and Bi's in Bi₂Se₃ by over half.", "The line was fitted to shifts from −1.47 to +2.45 mm/s, so one outside that range may be further off."], "values": {"sites": {"Au": {"isomer_shift_mm_per_s": null, "quadrupole_splitting_mm_per_s": -0.88, "Vzz_1e21_V_per_m2": -8.3, "asymmetry": 0, "Vzz_axis": "along c"}}}, "structure": {"cell": {"a": 4.306, "c": 10.043}, "sites": [["La", "2g", 0, 0.5, 0.2554], ["Pd", "1a", 0, 0, 0], ["Pd", "2g", 0, 0.5, 0.6175], ["Au", "1b", 0.5, 0.5, 0], ["Si", "1c", 0.5, 0.5, 0.5], ["Si", "1d", 0, 0, 0.5], ["Si", "2g", 0, 0.5, 0.8642]], "relaxed_in": "r²SCAN", "starting_structure": "a calculated one from the Alexandria database"}, "ground_state": {"method": "r²SCAN", "program": "dft", "energy_above_hull_meV_per_atom": 14, "magnetic_order": "none"}, "notes_on_the_results": {"notes": ["The parameters are for atoms at rest. Velocities are for the γ ray of 77.3 keV. The splitting has the sign of eQVzz, for the ground level's tabulated quadrupole moment Q of +547 mb (Stone, IAEA, INDC(NDS)-0833, 2021).", "At Au the isomer shift comes out as +3.06 mm/s.", "By Löwdin's projections in the DFT code, Au's d orbitals hold 9.52 electrons, and dxy + dx²−y² − (dxz + dyz)/2 − dz² is +0.02, with z along the axis of Vzz. These counts move charge from anions to cations, so they compare only between sites with like neighbours, and to about 0.03 electron. A positive imbalance makes Vzz more positive, but uneven p orbitals, which aren't counted, often outweigh it.", "The isomer shift is against a source in Pt, from the density at the nucleus by a straight line that is fitted to the measured shifts of 12 sites. It misses those by nearly a fifth of their range, so the shift isn't given as a value."]}, "run_times": {"this_property": ["r²SCAN single point with electric field gradients (10 atoms, 2,250 k-points): 82 s on 4 vCPUs (Intel Xeon).", "r²SCAN single point with electric field gradients on a coarser k-mesh as a check (10 atoms, 968 k-points): 82 s on 4 vCPUs (Intel Xeon).", "r²SCAN single point (10 atoms, 486 k-points): 38 s on 4 vCPUs (AMD EPYC).", "Together these used 13 vCPU-minutes."]}}